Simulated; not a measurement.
{"title": "On β-ZrF₄(100), PCl₃ hands one Cl to one Zr atom, and leaves with one of the surface's halogen atoms", "sort": "barrier of a ligand exchange", "process": "A model of a step in thermal atomic layer etching. Materials and reagents are varied systematically, so this pair needn't be a known or workable etch.", "equation": "F* + PCl₃ → Cl* + PFCl₂", "notation": "A star marks what is bound to the surface. Each gas is the one written molecule, though some would condense or form dimers, as those of Al and Ga do strongly.", "surface": "β-ZrF₄(100). The reacting atom is one of the top Zr atoms, chosen for its low coordination. It starts with 6 F as neighbours, of which 1 F is terminal. Only paths that hand the ligand to that atom were searched.", "series": [{"series": "On fluorides and fluorinated surfaces, PCl₃ hands one Cl to a metal atom, and leaves with one of the surface's halogen atoms", "what_changes": "the surface", "here": "β-ZrF₄(100)"}, {"series": "On β-ZrF₄(100), a reagent hands one Cl to one Zr atom, and leaves with one of the surface's halogen atoms", "what_changes": "the reagent", "here": "PCl₃"}, {"series": "On β-ZrF₄(100), MCl₃ hands one Cl to one Zr atom, and leaves with one of the surface's halogen atoms", "what_changes": "the central atom M", "here": "P"}], "method": {"slab": "The slab was cut from the crystal, at r²SCAN+rVV10's lattice, as a stoichiometric and nonpolar one whose ending the learned potential PET-MAD chose. Both its sides were relaxed in r²SCAN+rVV10 before its lowest atoms were held. For this record DFT relaxed all but the 54 held atoms of the slab's 160 (Zr₃₂F₁₂₈), in a periodic cell of 12.59 by 12.59 Å at 75° (1.54 nm²) that is 30 Å high.", "dft": "Plane-wave PAW DFT, with a cutoff of 570 eV (around which the plane waves fade out), the Γ point alone, Gaussian smearing of 0.02 eV and a dipole correction. Each gas is one molecule in a box, at the same cutoff. Structures were converged on r²SCAN+rVV10's own forces, to 0.03 eV/Å unless a doubt says otherwise, by our optimiser, in which a learned potential only chooses the next point. Each energy is then a single point with a search for lower electronic states, magnetic ones included. The values in HSE06-D3(BJ), rev-vdW-DF2, RPBE and ωB97M-V are such single points on r²SCAN+rVV10's structures, and not those methods' own minima or saddles. RPBE has no dispersion term, so can put a state that dispersion binds, as it does a large adsorbed molecule, far too high.", "search": "Paths were searched with the potential PET-MAD (PET-MAD-S 1.6, learned from r²SCAN without spin), with D3(BJ) added. From 45 choices of reacting atoms it relaxed 336 poses with the bonds half made, tried to climb from 50 of them to saddles, and drove the bonds from 30 other starts, and found 58 paths, repeats included. The choices were of these sorts: P goes to a terminal F of the same Zr atom; P goes to a terminal F that isn't bonded to that Zr atom; P goes to a bridging F of the same Zr atom; P goes to a bridging F that isn't bonded to that Zr atom. 8 of the lowest paths were then tried in the DFT run that was kept. The record gives one that runs downhill from the gas if there is one, and otherwise the lowest, preferring those without side reactions. Each saddle has a negative curvature in DFT, and was followed down on both sides. A lower path, or another reaction altogether, may exist. Any barrier between the gas and the path's start wasn't searched for in DFT. Where a path's products lie above its saddle, it was ranked mostly by their energy in the potential. The potential also searched for deeper bound states, from about 30 starts in which the ligand had already passed. By the potential, none was deep enough for its rise to the products to exceed the path's largest.", "zero_point_terms": "They are harmonic, from the vibrations of 11 atoms at and around the reacting bonds, with all the others held.", "warnings": "The optimiser's points go through the program's interface for dynamics, which can warn of a trajectory's energy whenever the search jumps to an unrelated structure. A real change of electronic state at a given structure shows against its single point, and is then listed as a doubt."}, "known_errors": ["This sort missed our check against the temperatures at which chlorosilanes begin to exchange Cl for F on fluoride powders, which tests only an order. Over 14 cases, the path's highest point over the free reagent in r²SCAN+rVV10 put 16 of 22 like pairs (73%) in the measured order, where the mark was 75% and chance gives 50%. No other reagent or sort of surface was tested. Si(CH₃)₄, which doesn't react, lay above SiCl₄ on 5 of the 5 fluorides that have both values, where the mark was 5 of 6. No single step's measured barrier was found.", "A search with twice the effort and another seed led DFT to a highest saddle or a product over 0.1 eV lower in 8 of 28 repeated cases (by up to 1.19 eV), and to another sort of outcome in 3. On bare oxides alone, it found a lower one in 4 of 7. A finer k-mesh changed 14 cases' energies by 0.003 eV on average (0.4% of their mean size), and by at most 0.01.", "Molecules and crystals passed our check of the changes between like cases, against measured or tabulated enthalpies, which include the vibrations that these energies lack. r²SCAN+rVV10's mean errors, with their shares of the enthalpies' mean size, were 0.17 eV (5%) for 19 sublimations of halides, 0.10 eV (9%) for 13 gaseous dimers and adducts, 0.31 eV (33%) for 9 gas reactions that each exchange two to four F for Cl (half of it from InF₃ alone) and 0.33 eV (35%) for 4 reactions that form gaseous acetylacetonates. In the first two groups its values mostly lie above the enthalpies. On r²SCAN+rVV10's structures the four shares were 4, 8, 50 and 52% in HSE06-D3(BJ); 11, 10, 39 and 46% in rev-vdW-DF2; 43, 42, 41 and 53% in RPBE; 4, 5, 35 and 24% in ωB97M-V.", "Energies are electronic ones, extrapolated to no smearing, with no zero-point, thermal or entropy terms and no spin–orbit coupling. They hold for this slab and coverage, and the slab's size wasn't varied for this case."], "doubts": ["Some of these results are doubtful; see the notes after them."], "reacting_bonds": {"site_and_mechanism": "P goes to a terminal F of the same Zr atom", "bonds_to_form": ["Cl164–Zr25", "P161–F143"], "bonds_to_break": ["P161–Cl164"], "bonds_free_to_break_or_stay": ["F143–Zr25"]}, "outcome": "One saddle was found on the path.", "values": [{"quantity": "barrier", "definition": "The energy of the saddle less that of the adsorbed complex. The path itself starts 0.09 eV above the latter, and no barrier between those two was calculated.", "eV": {"r²SCAN+rVV10": 1.0, "HSE06-D3(BJ)": 1.16, "rev-vdW-DF2": 0.83, "RPBE": 0.85, "ωB97M-V": 1.02}, "agreement": "The slab's 4 methods with dispersion span 0.33 eV, or 33% of r²SCAN+rVV10's value.", "zero_point_term_to_add_eV": {"r²SCAN+rVV10": -0.02}}, {"quantity": "saddle's energy from the gas", "definition": "The energy of the saddle less that of the reactants apart. It's negative where the saddle lies below the gas's level.", "eV": {"r²SCAN+rVV10": 0.32, "HSE06-D3(BJ)": 0.46, "rev-vdW-DF2": 0.41, "RPBE": 1.4, "ωB97M-V": 0.39}, "agreement": "The slab's 4 methods with dispersion agree on the sign, and span 0.14 eV, or 44% of r²SCAN+rVV10's value. RPBE, without dispersion, has the same sign as r²SCAN+rVV10.", "zero_point_term_to_add_eV": {"r²SCAN+rVV10": 0.02}}, {"quantity": "reverse barrier", "definition": "The energy of the saddle less that of the path's end.", "eV": {"r²SCAN+rVV10": 0.78, "HSE06-D3(BJ)": 0.86, "rev-vdW-DF2": 0.59, "RPBE": 0.47, "ωB97M-V": 0.9}, "agreement": "The slab's 4 methods with dispersion span 0.31 eV, or 40% of r²SCAN+rVV10's value.", "zero_point_term_to_add_eV": {"r²SCAN+rVV10": -0.02}}, {"quantity": "largest rise", "definition": "Each method's own largest rise from one state to a later one, between the reactants and the products, among the states that it calculated. In r²SCAN+rVV10 it's from the adsorbed complex to the saddle.", "eV": {"r²SCAN+rVV10": 1.0, "HSE06-D3(BJ)": 1.16, "rev-vdW-DF2": 0.83, "RPBE": 1.4, "ωB97M-V": 1.02}, "agreement": "The slab's 4 methods with dispersion span 0.33 eV, or 33% of r²SCAN+rVV10's value.", "zero_point_term_to_add_eV": {"r²SCAN+rVV10": -0.02}}, {"quantity": "adsorption energy", "definition": "The energy of the adsorbed complex less that of the reactants apart. It's negative where the gas binds, before it reacts. Only places near the reacting sites were searched.", "eV": {"r²SCAN+rVV10": -0.69, "HSE06-D3(BJ)": -0.69, "rev-vdW-DF2": -0.42, "RPBE": 0.54, "ωB97M-V": -0.63}, "agreement": "The slab's 4 methods with dispersion agree on the sign, and span 0.27 eV, or 39% of r²SCAN+rVV10's value. RPBE, without dispersion, has the opposite sign to r²SCAN+rVV10.", "zero_point_term_to_add_eV": {"r²SCAN+rVV10": 0.04}}, {"quantity": "reaction energy", "definition": "The energy of the products apart less that of the reactants apart. It's negative where the step releases energy. The surface after was relaxed from this path's end, and may not be in its lowest form.", "eV": {"r²SCAN+rVV10": -0.05, "HSE06-D3(BJ)": -0.05, "rev-vdW-DF2": 0.03, "RPBE": 0.15, "ωB97M-V": -0.08}, "agreement": "The slab's 4 methods with dispersion lie on both sides of zero, and span 0.11 eV. RPBE, without dispersion, has the opposite sign to r²SCAN+rVV10.", "zero_point_term_to_add_eV": {"r²SCAN+rVV10": 0.01}}, {"quantity": "reaction energy before anything leaves", "definition": "The energy of the path's end less that of the reactants apart.", "eV": {"r²SCAN+rVV10": -0.46, "HSE06-D3(BJ)": -0.4, "rev-vdW-DF2": -0.17, "RPBE": 0.92, "ωB97M-V": -0.5}, "agreement": "The slab's 4 methods with dispersion agree on the sign, and span 0.33 eV, or 72% of r²SCAN+rVV10's value. RPBE, without dispersion, has the opposite sign to r²SCAN+rVV10.", "zero_point_term_to_add_eV": {"r²SCAN+rVV10": 0.04}}, {"quantity": "desorption energy of what leaves", "definition": "The energy of the products apart less that of the path's end. It includes the surface's relaxation afterwards, and no barrier to it was searched for.", "eV": {"r²SCAN+rVV10": 0.41, "HSE06-D3(BJ)": 0.35, "rev-vdW-DF2": 0.2, "RPBE": -0.77, "ωB97M-V": 0.43}, "agreement": "The slab's 4 methods with dispersion agree on the sign, and span 0.23 eV, or 56% of r²SCAN+rVV10's value. RPBE, without dispersion, has the opposite sign to r²SCAN+rVV10.", "zero_point_term_to_add_eV": {"r²SCAN+rVV10": -0.03}}], "rate_constants": {"about": "log₁₀ of rates in s⁻¹ over one saddle at one site, by harmonic transition-state theory. Each takes its method's energies, and r²SCAN+rVV10's quantum vibrations of the atoms that the zero-point terms cover, with those under 50 cm⁻¹ raised to that. The spread is that of the methods with dispersion. It isn't the whole error, since tunnelling, other paths, anharmonic motion and the other atoms' entropy are left out. None is given where a barrier is too low for the theory, or from a molecule that the method binds by under 3kT. They haven't been checked against measurements, and aren't rates of growth or etching.", "tables": [{"of": "From the gas over the saddle. It's for a free site and an ideal gas at 1 Torr, and holds while adsorbed molecules mostly desorb again. None is given where they would mostly fill the site.", "rates": [{"celsius": 150, "log10_per_second": {"r²SCAN+rVV10": -4.1, "HSE06-D3(BJ)": -5.9, "rev-vdW-DF2": -5.3, "RPBE": -17.0, "ωB97M-V": -5.1}, "spread_in_decades": 1.8}, {"celsius": 250, "log10_per_second": {"r²SCAN+rVV10": -3.2, "HSE06-D3(BJ)": -4.7, "rev-vdW-DF2": -4.2, "RPBE": -13.7, "ωB97M-V": -4.0}, "spread_in_decades": 1.5}, {"celsius": 350, "log10_per_second": {"r²SCAN+rVV10": -2.6, "HSE06-D3(BJ)": -3.8, "rev-vdW-DF2": -3.4, "RPBE": -11.3, "ωB97M-V": -3.2}, "spread_in_decades": 1.2}]}, {"of": "From the adsorbed complex over the saddle. The molecule can desorb instead, so this doesn't rank gases by how readily they react.", "rates": [{"celsius": 150, "log10_per_second": {"r²SCAN+rVV10": 0.5, "HSE06-D3(BJ)": -1.3, "rev-vdW-DF2": 2.5, "RPBE": null, "ωB97M-V": 0.3}, "spread_in_decades": 3.8}, {"celsius": 250, "log10_per_second": {"r²SCAN+rVV10": 2.8, "HSE06-D3(BJ)": 1.3, "rev-vdW-DF2": 4.4, "RPBE": null, "ωB97M-V": 2.6}, "spread_in_decades": 3.1}, {"celsius": 350, "log10_per_second": {"r²SCAN+rVV10": 4.3, "HSE06-D3(BJ)": 3.1, "rev-vdW-DF2": 5.7, "RPBE": null, "ωB97M-V": 4.2}, "spread_in_decades": 2.6}]}, {"of": "Backwards from the path's end over the saddle. The molecule can desorb instead, so this doesn't rank gases by how readily they react.", "rates": [{"celsius": 150, "log10_per_second": {"r²SCAN+rVV10": 3.6, "HSE06-D3(BJ)": 2.5, "rev-vdW-DF2": 5.9, "RPBE": null, "ωB97M-V": 2.2}, "spread_in_decades": 3.7}, {"celsius": 250, "log10_per_second": {"r²SCAN+rVV10": 5.3, "HSE06-D3(BJ)": 4.5, "rev-vdW-DF2": 7.2, "RPBE": null, "ωB97M-V": 4.2}, "spread_in_decades": 3.0}, {"celsius": 350, "log10_per_second": {"r²SCAN+rVV10": 6.5, "HSE06-D3(BJ)": 5.8, "rev-vdW-DF2": 8.1, "RPBE": null, "ωB97M-V": 5.6}, "spread_in_decades": 2.5}]}]}, "states": {"about": "All of these are r²SCAN+rVV10's, unless a key names another method. An atom's number is its place in the cell, and a bonded neighbour is any atom within about 1.3 times the sum of the covalent radii, which at a saddle can be a mere contact. Energies count from the surface before the step, with any arriving gas far away. An imaginary wavenumber is from DFT's curvature along a direction that the optimiser's model gave, so its size is a lower limit. A slab's gap and edges are those of the whole thin slab at its k-points, surface states and underside included, so they aren't the material's own. Where a molecule has no bound empty level, its LUMO is a state of its box. The dipole is the whole cell's, and is positive where its positive end is on top.", "in_order": [{"state": "the surface before the step", "is": "a minimum", "lengths_Å": {"F143–Zr25": 1.88}, "bonded_neighbours_Å": {"Zr25": "F143 1.88, F133 2.02, F110 2.03, F119 2.04, F124 2.05, F116 2.12", "F143": "Zr25 1.88"}, "bader_charges_e": {"Zr25": 2.88, "F143": -0.65}, "gap_eV": {"r²SCAN+rVV10": 5.56, "HSE06-D3(BJ)": 7.06}, "band_edges_from_the_vacuum_eV": {"r²SCAN+rVV10": {"highest_filled": -10.82, "lowest_empty": -5.26}, "HSE06-D3(BJ)": {"highest_filled": -11.98, "lowest_empty": -4.92}}, "dipole_e_Å": 0.01}, {"state": "the arriving gas", "is": "a molecule of PCl₃", "lengths_Å": {"P161–Cl164": 2.06}, "bonded_neighbours_Å": {"P161": "Cl163 2.06, Cl162 2.06, Cl164 2.06", "Cl164": "P161 2.06"}, "bader_charges_e": {"P161": 1.64, "Cl164": -0.55}, "homo_lumo_gap_eV": {"r²SCAN+rVV10": 5.21, "HSE06-D3(BJ)": 6.04}}, {"state": "the adsorbed complex", "is": "a minimum off the path, the lowest that was found with the gas whole, which may lie at another site", "energy_eV": -0.69, "lengths_Å": {"P161–Cl164": 2.0, "P161–Zr25": 2.93, "P161–F133": 2.87}, "bonded_neighbours_Å": {"Zr25": "F143 1.89, F119 2.06, F133 2.07, F110 2.07, F124 2.08, F116 2.11, P161 2.93", "F133": "Zr25 2.07, Zr24 2.16", "P161": "Cl164 2.00, Cl163 2.01, Cl162 2.02, Zr25 2.93", "Cl164": "P161 2.00"}, "bader_charges_e": {"Zr25": 2.84, "F133": -0.76, "P161": 1.75, "Cl164": -0.54, "sum over the atoms from the gas": 0.15}, "gap_eV": {"r²SCAN+rVV10": 3.61, "HSE06-D3(BJ)": 4.53}, "dipole_e_Å": 0.47, "other_bonds_since_the_reactants": "Zr25–P161 formed"}, {"state": "the path's start", "is": "a minimum", "energy_eV": -0.6, "lengths_Å": {"Cl164–Zr25": 2.88, "P161–F143": 3.21, "P161–Cl164": 2.18, "F143–Zr25": 1.89}}, {"state": "the saddle", "is": "a saddle", "energy_eV": 0.32, "lengths_Å": {"Cl164–Zr25": 2.51, "P161–F143": 2.34, "P161–Cl164": 2.69, "F143–Zr25": 2.0}, "angles_deg": {"P161–Cl164–Zr25": 90, "F143–Zr25–Cl164": 76, "Cl164–P161–F143": 67, "Zr25–F143–P161": 116}, "imaginary_wavenumber_per_cm": 110, "bonded_neighbours_Å": {"Zr25": "F143 2.00, F119 2.05, F110 2.06, F133 2.07, F116 2.11, F124 2.12, Cl164 2.51", "F143": "Zr25 2.00", "P161": "Cl162 2.00, Cl163 2.02", "Cl164": "Zr25 2.51"}, "bader_charges_e": {"Zr25": 2.85, "F143": -0.7, "P161": 1.69, "Cl164": -0.54}, "gap_eV": {"r²SCAN+rVV10": 2.74, "HSE06-D3(BJ)": 3.58}, "dipole_e_Å": 0.72}, {"state": "the path's end", "is": "a minimum", "energy_eV": -0.46, "lengths_Å": {"Cl164–Zr25": 2.37, "P161–F143": 1.72, "P161–Cl164": 3.17, "F143–Zr25": 2.3}, "bonded_neighbours_Å": {"Zr25": "F116 2.04, F119 2.04, F133 2.06, F110 2.06, F124 2.12, F143 2.30, Cl164 2.37", "F143": "P161 1.72, Zr25 2.30", "P161": "F143 1.72, Cl162 2.02, Cl163 2.03", "Cl164": "Zr25 2.37"}, "bader_charges_e": {"Zr25": 2.81, "F143": -0.81, "P161": 1.91, "Cl164": -0.58}, "gap_eV": {"r²SCAN+rVV10": 3.23, "HSE06-D3(BJ)": 4.17}, "dipole_e_Å": 0.36}, {"state": "the surface after the step", "is": "a minimum", "lengths_Å": {"Cl164–Zr25": 2.32}, "bonded_neighbours_Å": {"Zr25": "F133 2.01, F110 2.03, F119 2.04, F124 2.05, F116 2.12, Cl164 2.32", "Cl164": "Zr25 2.32"}, "bader_charges_e": {"Zr25": 2.79, "Cl164": -0.56}, "gap_eV": {"r²SCAN+rVV10": 4.12, "HSE06-D3(BJ)": 5.15}, "band_edges_from_the_vacuum_eV": {"r²SCAN+rVV10": {"highest_filled": -9.33, "lowest_empty": -5.21}, "HSE06-D3(BJ)": {"highest_filled": -10.02, "lowest_empty": -4.87}}, "dipole_e_Å": 0.05}, {"state": "the leaving gas", "is": "a molecule of PCl₂F", "lengths_Å": {"P161–F143": 1.58}, "bonded_neighbours_Å": {"F143": "P161 1.58", "P161": "F143 1.58, Cl163 2.05, Cl162 2.05"}, "bader_charges_e": {"F143": -0.81, "P161": 1.94}, "homo_lumo_gap_eV": {"r²SCAN+rVV10": 5.47, "HSE06-D3(BJ)": 6.34}}]}, "structures": {"about": "Positions in Å of the reacting groups and the atoms that hold them, with the vacuum along +z. The minima and saddles are r²SCAN+rVV10's. The slab is periodic in its plane, so two bonded atoms may be printed a cell apart.", "the path's start": "Zr25 15.20 11.90 17.89; F110 17.01 10.96 18.22; F116 16.02 12.87 16.25; F119 13.27 11.57 17.30; F124 15.25 10.35 16.50; F133 14.28 13.71 18.15; F143 14.84 11.40 19.68; P161 17.34 12.89 21.05; Cl162 15.70 13.62 21.98; Cl163 18.78 14.15 21.70; Cl164 17.03 13.77 19.08", "the saddle": "Zr25 15.16 11.80 17.95; F110 17.09 11.10 18.13; F116 16.03 12.88 16.37; F119 13.25 11.74 17.23; F124 15.27 10.45 16.33; F133 14.49 13.74 18.23; F143 14.60 10.09 18.82; P161 15.67 9.57 20.83; Cl162 14.60 7.89 20.56; Cl163 15.04 10.00 22.71; Cl164 15.51 12.22 20.40", "the path's end": "Zr25 15.17 11.89 17.92; F110 17.06 11.09 18.13; F116 16.04 12.87 16.36; F119 13.23 11.50 17.45; F124 15.25 10.40 16.41; F133 14.22 13.71 17.92; F143 14.70 9.91 18.99; P161 15.04 9.45 20.61; Cl162 14.76 7.47 20.37; Cl163 13.24 10.02 21.36; Cl164 15.56 12.55 20.16"}, "notes_on_the_results": {"doubts": ["DFT also converged a saddle 0.23 eV lower, on a proposed path that the kept run didn't follow. That may belong to only a part of the step or lead to a poorer product, or the barrier may be that much lower."]}, "run_times": ["search for a molecule's low forms with the learned potential OrbMol-v2, 2 runs (4 atoms): 9 to 13 s each on 8 vCPUs (AMD EPYC, Intel Xeon).", "search for the step's paths with the learned potential PET-MAD and D3(BJ), 2 runs (164 atoms): 9,641 to 9,969 s each on 16 vCPUs (AMD EPYC).", "r²SCAN+rVV10 relaxation, with the learned potential PET-MAD choosing the steps, 14 runs (160 to 164 atoms): 44 to 394 s each on 16 vCPUs (AMD EPYC, Intel Xeon, Intel Xeon 6975P-C, Intel Xeon Platinum 8488C).", "r²SCAN+rVV10 single point, with a search for lower electronic states, 17 runs (160 to 164 atoms): 111 to 564 s each on 16 vCPUs (AMD EPYC, AMD EPYC 9755, Intel Xeon 6975P-C, Intel Xeon Platinum 8488C).", "r²SCAN+rVV10 relaxation of a molecule in the DFT code, with the learned potential PET-MAD choosing the steps, 4 runs (4 atoms): 17 to 25 s each on 8 vCPUs (AMD EPYC, AMD EPYC 9755, Intel Xeon).", "r²SCAN+rVV10 single point of a molecule in the DFT code, with a search for lower electronic states, 6 runs (4 atoms): 28 to 61 s each on 8 vCPUs (AMD EPYC, AMD EPYC 9755, Intel Xeon).", "r²SCAN+rVV10 search for saddles and their ends in the DFT code, with the learned potential PET-MAD choosing the steps, 2 runs (164 atoms): 6,649 to 10,513 s each on 16 vCPUs (AMD EPYC, Intel Xeon Platinum 8488C).", "search for the lowest product with the learned potential PET-MAD and D3(BJ) (164 atoms): 698 s on 16 vCPUs (AMD EPYC).", "rev-vdW-DF2 single point of a molecule in the DFT code, with a search for lower electronic states, 5 runs (4 atoms): 18 to 46 s each on 8 vCPUs (AMD EPYC 9755, Intel Xeon).", "RPBE single point of a molecule in the DFT code, with a search for lower electronic states, 5 runs (4 atoms): 9 to 30 s each on 8 vCPUs (AMD EPYC 9755, Intel Xeon).", "HSE06-D3(BJ) single point of a molecule in the DFT code, with a search for lower electronic states, 5 runs (4 atoms): 18 to 46 s each on 8 vCPUs (AMD EPYC 9755, Intel Xeon).", "ωB97M-V single point of a molecule in the DFT code, with a search for lower electronic states, 5 runs (4 atoms): 52 to 146 s each on 8 vCPUs (AMD EPYC 9755, Intel Xeon).", "rev-vdW-DF2 single point, with a search for lower electronic states, 5 runs (160 to 164 atoms): 52 to 154 s each on 16 vCPUs (AMD EPYC, AMD EPYC 9755, Intel Xeon Platinum 8488C).", "RPBE single point, with a search for lower electronic states, 5 runs (160 to 164 atoms): 42 to 95 s each on 16 vCPUs (AMD EPYC, AMD EPYC 9755, Intel Xeon 6975P-C).", "HSE06-D3(BJ) single point, with a search for lower electronic states, 3 runs (160 atoms): 20 to 23 s each on one H200.", "ωB97M-V single point, with a search for lower electronic states, 3 runs (160 atoms): 55 to 68 s each on one H200.", "HSE06-D3(BJ) single point, with a search for lower electronic states, 2 runs (160 to 164 atoms): 22 to 23 s each on one H100.", "ωB97M-V single point, with a search for lower electronic states, 2 runs (160 to 164 atoms): 62 to 68 s each on one H100.", "r²SCAN+rVV10 force constants by finite differences in the DFT code, 7 runs (160 to 164 atoms): 465 to 1,824 s each on 16 vCPUs (AMD EPYC, AMD EPYC 9755, Intel Xeon 6975P-C, Intel Xeon Platinum 8488C).", "r²SCAN+rVV10 force constants by finite differences in the DFT code, 3 runs (4 atoms): 94 to 132 s each on 8 vCPUs (AMD EPYC 9755).", "rev-vdW-DF2 single points on 4 structures in the DFT code, with a search for lower electronic states (164 atoms): 613 s on 16 vCPUs (Intel Xeon Platinum 8488C).", "RPBE single points on 4 structures in the DFT code, with a search for lower electronic states (164 atoms): 373 s on 16 vCPUs (AMD EPYC 9755).", "HSE06-D3(BJ) single points on 4 structures in the DFT code, with a search for lower electronic states (164 atoms): 87 s on one H100.", "ωB97M-V single points on 4 structures in the DFT code, with a search for lower electronic states (164 atoms): 283 s on one H100.", "search for bound states with the learned potential PET-MAD and D3(BJ) (164 atoms): 664 s on 16 vCPUs (AMD EPYC).", "search for low forms with the learned potential PET-MAD and D3(BJ) (160 atoms): 1,865 s on 16 vCPUs (Intel Xeon).", "r²SCAN+rVV10 relaxation of a molecule in the DFT code, with the learned potential OrbMol-v2 choosing the steps, 2 runs (4 atoms): 22 to 41 s each on 16 vCPUs (AMD EPYC, Intel Xeon)."]}